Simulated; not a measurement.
{"formula": "V7(PO4)6", "space_group": "P-1", "property": "electric field gradients and quadrupole couplings", "method": {"name": "r²SCAN+U (U = 1 eV on V)", "program": "dft", "known_error": "In our tests on 74 crystals, none a known magnet or with a U, 83 quadrupole couplings lay typically 10% from the measured ones, but small ones can be far off, and in four salts with nearly degenerate d orbitals Fe's Mössbauer splittings were mostly 1.6 to 3 times too large."}, "notes": ["The gradients are for atoms at rest. Vzz is the tensor's principal value of largest size. A coupling is the size of eQVzz/h, for the isotope's tabulated quadrupole moment Q (Stone, IAEA, INDC(NDS)-0833, 2021). A site's number counts its element's sites in the structure's order.", "The gradients are those of the magnetic state, whose order, uneven filling of the orbitals or slight distortion can give a site a gradient or an asymmetry that the structure's symmetry forbids. Where it makes a site's atoms differ, the largest is given. An NQR line leaves out the hyperfine field of that order, which would split it.", "The remaining notes are on the crystal's structure and ground state.", "In our tests on oxides, the gap in r²SCAN with a U missed measured ones by 0.5 eV on average, and was about as often too wide as too narrow.", "r²SCAN+U can choose the wrong magnetic order, or give one to a crystal that really has none."], "caution": "Some of these results are doubtful; see the notes after them.", "values": {"sites": {"V1": {"Vzz_1e21_V_per_m2": -2.74, "asymmetry": 0.45, "Vzz_axis": "at 13° to its shortest bond (to O)", "isotope": "51V", "quadrupole_coupling_size_MHz": 3.45, "highest_NQR_line_MHz": 0.724}, "V2": {"Vzz_1e21_V_per_m2": -8.35, "asymmetry": 0.15, "Vzz_axis": "towards a neighbouring O", "isotope": "51V", "quadrupole_coupling_size_MHz": 10.5, "highest_NQR_line_MHz": 2.24}, "V3": {"Vzz_1e21_V_per_m2": 5.91, "asymmetry": 0.4, "Vzz_axis": "at 68° to its shortest bond (to O)", "isotope": "51V", "quadrupole_coupling_size_MHz": 7.43, "highest_NQR_line_MHz": 1.57}, "V4": {"Vzz_1e21_V_per_m2": -8.79, "asymmetry": 0.84, "Vzz_axis": "towards a neighbouring O", "isotope": "51V", "quadrupole_coupling_size_MHz": 11.1, "highest_NQR_line_MHz": 2.19}, "P1": {"Vzz_1e21_V_per_m2": -2.91, "asymmetry": 0.26}, "P2": {"Vzz_1e21_V_per_m2": -1.76, "asymmetry": 0.37}, "P3": {"Vzz_1e21_V_per_m2": -0.82, "asymmetry": 0.81}, "O1": {"Vzz_1e21_V_per_m2": 9.49, "asymmetry": 0.55, "isotope": "17O", "quadrupole_coupling_size_MHz": 5.88, "highest_NQR_line_MHz": 1.67}, "O2": {"Vzz_1e21_V_per_m2": 8.98, "asymmetry": 0.74, "isotope": "17O", "quadrupole_coupling_size_MHz": 5.56, "highest_NQR_line_MHz": 1.54}, "O3": {"Vzz_1e21_V_per_m2": 8.99, "asymmetry": 0.21, "isotope": "17O", "quadrupole_coupling_size_MHz": 5.57, "highest_NQR_line_MHz": 1.66}, "O4": {"Vzz_1e21_V_per_m2": 9.17, "asymmetry": 0.63, "isotope": "17O", "quadrupole_coupling_size_MHz": 5.68, "highest_NQR_line_MHz": 1.6}, "O5": {"Vzz_1e21_V_per_m2": 9.97, "asymmetry": 0.1, "isotope": "17O", "quadrupole_coupling_size_MHz": 6.17, "highest_NQR_line_MHz": 1.85}, "O6": {"Vzz_1e21_V_per_m2": 9.06, "asymmetry": 0.76, "isotope": "17O", "quadrupole_coupling_size_MHz": 5.61, "highest_NQR_line_MHz": 1.54}, "O7": {"Vzz_1e21_V_per_m2": 10.1, "asymmetry": 0.22, "isotope": "17O", "quadrupole_coupling_size_MHz": 6.25, "highest_NQR_line_MHz": 1.86}, "O8": {"Vzz_1e21_V_per_m2": 8.4, "asymmetry": 0.83, "isotope": "17O", "quadrupole_coupling_size_MHz": 5.2, "highest_NQR_line_MHz": 1.41}, "O9": {"Vzz_1e21_V_per_m2": 9.68, "asymmetry": 0.63, "isotope": "17O", "quadrupole_coupling_size_MHz": 5.99, "highest_NQR_line_MHz": 1.68}, "O10": {"Vzz_1e21_V_per_m2": 9.39, "asymmetry": 0.56, "isotope": "17O", "quadrupole_coupling_size_MHz": 5.81, "highest_NQR_line_MHz": 1.65}, "O11": {"Vzz_1e21_V_per_m2": 9.49, "asymmetry": 0.56, "isotope": "17O", "quadrupole_coupling_size_MHz": 5.87, "highest_NQR_line_MHz": 1.67}, "O12": {"Vzz_1e21_V_per_m2": 9.83, "asymmetry": 0.35, "isotope": "17O", "quadrupole_coupling_size_MHz": 6.08, "highest_NQR_line_MHz": 1.78}}}, "structure": {"cell": {"a": 6.398, "b": 8.084, "c": 9.267, "alpha": 106, "beta": 108.43, "gamma": 101.95}, "sites": [["V", "1a", 0, 0, 0], ["V", "2i", 0.0454, 0.7127, 0.5205], ["V", "2i", 0.2746, 0.8107, 0.2829], ["V", "2i", 0.3908, 0.4646, 0.1172], ["P", "2i", 0.0956, 0.593, 0.8367], ["P", "2i", 0.2254, 0.142, 0.7686], ["P", "2i", 0.3982, 0.2418, 0.3725], ["O", "2i", 0.0149, 0.1781, 0.6586], ["O", "2i", 0.0684, 0.5464, 0.6556], ["O", "2i", 0.1309, 0.7868, 0.929], ["O", "2i", 0.1231, 0.5327, 0.1644], ["O", "2i", 0.2088, 0.945, 0.7051], ["O", "2i", 0.2262, 0.1985, 0.9437], ["O", "2i", 0.2471, 0.2862, 0.4659], ["O", "2i", 0.2737, 0.05, 0.2389], ["O", "2i", 0.3057, 0.5335, 0.9167], ["O", "2i", 0.3664, 0.7514, 0.5027], ["O", "2i", 0.4534, 0.2615, 0.773], ["O", "2i", 0.4506, 0.3739, 0.2893]], "relaxed_in": "r²SCAN+U (U = 1 eV on V)", "starting_structure": "a calculated one from the Materials Project"}, "ground_state": {"method": "r²SCAN+U", "program": "dft", "energy_above_hull_meV_per_atom": 11, "magnetic_order": "antiferromagnetic"}, "notes_on_the_results": {"notes": ["By Löwdin's projections, V2's d orbitals hold 3.18 electrons, and dxy + dx²−y² − (dxz + dyz)/2 − dz² is −0.67, with z along the axis of Vzz; V3's d orbitals hold 3.46 electrons, and dxy + dx²−y² − (dxz + dyz)/2 − dz² is 0.00, with z along the axis of Vzz; V4's d orbitals hold 3.22 electrons, and dxy + dx²−y² − (dxz + dyz)/2 − dz² is −0.67, with z along the axis of Vzz. These counts move charge from anions to cations, so they compare only between sites with like neighbours, and to about 0.03 electron. A positive imbalance makes Vzz more positive, but uneven p orbitals, which aren't counted, often outweigh it.", "Where the asymmetry is near 1, Vzz's sign and axis say little.", "The remaining notes are on the crystal's structure and ground state.", "The electrons with a U may settle in several states, and this is the lowest that a search found in this cell."]}, "run_times": {"this_property": ["r²SCAN+U single point with electric field gradients (74 atoms, 48 k-points, spin-polarised): 5.4 min on 16 vCPUs (AMD EPYC).", "r²SCAN+U single point (74 atoms, 48 k-points, spin-polarised): 9.7 min on 16 vCPUs (AMD EPYC).", "Together these used 4.0 vCPU-hours."]}}